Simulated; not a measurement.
{"formula": "C12H34Cl2N4O2P2Pt", "space_group": "P-1", "property": "spin–orbit splittings at the band edges", "method": {"name": "r²SCAN with spin–orbit coupling", "program": "dft", "known_error": "In our tests on 11 semiconductors with no atom heavier than tellurium, r²SCAN's split-off energies were typically 5% under the measured ones (in Carrier and Wei, arXiv:cond-mat/0403409), while its gaps are usually too narrow, and its spin splittings have had only one test against measurement (Sakano et al., arXiv:1205.3005)."}, "notes": ["The bands, and so the gap, were made self-consistent with spin–orbit coupling, with no atom moved.", "The crystal has an inversion, which with time reversal keeps every level twofold, so no band's spins are split.", "Coordinates of k are in the reciprocal axes of the conventional cell.", "The remaining notes are on the crystal's structure and ground state.", "In a crystal of molecules, the gap in r²SCAN+rVV10 was typically 35 to 45% narrower than by G₀W₀ in our tests."], "values": {"r²SCAN_gap_without_the_coupling_eV": 4.51, "r²SCAN_gap_with_the_coupling_eV": 4.42, "valence_top_at": "zone-boundary point k = (0.5, 0, −0.5)", "conduction_bottom_at": "near k = (−0.17, 0.25, 0.17)", "valence_spin_splitting_meV": 0, "valence_spin_splitting_coefficient_α_eV_Å": 0, "conduction_spin_splitting_meV": 0, "conduction_spin_splitting_coefficient_α_eV_Å": 0}, "structure": {"cell": {"a": 8.007, "b": 8.379, "c": 9.493, "alpha": 109.66, "beta": 107.46, "gamma": 105.07}, "sites": [["N", "2i", 0.3373, 0.3624, 0.1969], ["N", "2i", 0.3975, 0.1603, 0.0283], ["H", "2i", 0.0142, 0.2434, 0.652], ["H", "2i", -0.0053, 0.3643, 0.3373], ["H", "2i", 0.1639, 0.1363, 0.7245], ["H", "2i", 0.1333, 0.5729, 0.4348], ["H", "2i", 0.1666, 0.6627, 0.0646], ["H", "2i", 0.1697, 0.3439, 0.8669], ["H", "2i", 0.1866, 0.2064, 0.4431], ["H", "2i", 0.2833, 0.7475, 0.2832], ["H", "2i", 0.2634, 0.4082, 0.2616], ["H", "2i", 0.295, 0.0648, 0.5047], ["H", "2i", 0.3034, 0.683, 0.8666], ["H", "2i", 0.3791, 0.8712, 0.1852], ["H", "2i", 0.3601, 0.0486, 0.9205], ["H", "2i", 0.3921, 0.1939, 0.4105], ["H", "2i", 0.3692, 0.5297, 0.6437], ["H", "2i", 0.4312, 0.3997, 0.7497], ["H", "2i", 0.4477, 0.6172, 1.0008], ["Pt", "1a", 0, 0, 0], ["C", "2i", 0.0792, 0.2145, 0.7543], ["C", "2i", 0.2479, 0.7869, 0.1828], ["C", "2i", 0.2667, 0.1884, 0.0821], ["C", "2i", 0.2611, 0.117, 0.4132], ["C", "2i", 0.4373, 0.6661, 0.9061], ["C", "2i", 0.4609, 0.5389, 0.7605], ["P", "2i", 0.1066, 0.9222, 0.2123], ["O", "2i", 0.0921, 0.46, 0.3343], ["Cl", "2i", 0.2352, 0.8341, 0.6494]], "relaxed_in": "r²SCAN+rVV10", "starting_structure": "a measured one from the Crystallography Open Database"}, "ground_state": {"method": "r²SCAN+rVV10", "program": "dft", "energy_above_hull_meV_per_atom": 125, "magnetic_order": "none"}, "notes_on_the_results": {"notes": ["Without the coupling, neither edge is a threefold level that lies clear of the other bands, so no split-off energy is given.", "The remaining notes are on the crystal's structure and ground state.", "Its volume ends 5% smaller than in the measured structure from which it began. The calculation leaves out thermal and zero-point expansion."]}, "run_times": {"this_property": ["r²SCAN single point, 2 runs (57 atoms): 7 s (3×3×3 k-mesh) and 19 s (80 k-points) on 16 vCPUs.", "r²SCAN single point with band energies, 3 runs (57 atoms, 3×3×3 k-mesh): from 11 s (bands at 30 k-points) to 18 s (bands at 98 k-points) on 16 vCPUs (AMD EPYC), summing to 42 s.", "r²SCAN+SOC single point with band energies (57 atoms, 3×3×3 k-mesh, with a search for the band edges over many further k-points): 28 s on 16 vCPUs (AMD EPYC).", "Together these used 26 vCPU-minutes."]}}